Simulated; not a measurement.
{"formula": "BiTiBO5", "space_group": "C2/c", "property": "electric field gradients and quadrupole couplings", "method": {"name": "r²SCAN", "program": "dft", "known_error": "In our tests on 74 crystals, 83 quadrupole couplings of various elements lay typically 10% from the measured ones, and within 25% four times in five, though small ones can be far off."}, "notes": ["The gradients are for atoms at rest. Vzz is the tensor's principal value of largest size. A coupling is the size of eQVzz/h, for the isotope's tabulated quadrupole moment Q (Stone, IAEA, INDC(NDS)-0833, 2021, and for Bi arXiv:2503.19488). A site's number counts its element's sites in the structure's order. The gradients are calculated with harder PAW data than usual, which can change the gradients at elements other than Bi by about a tenth.", "Spin–orbit coupling is left out, which can move the gradients at and beside Bi. In our tests it moved some heavy elements' by next to nothing, and Bi's in Bi₂Se₃ by over half."], "structure": {"cell": {"a": 6.373, "b": 8.538, "c": 6.892, "beta": 112.89}, "sites": [["Bi", "4e", 0, 0.3402, 0.25], ["Ti", "4a", 0, 0, 0], ["B", "4e", 0, 0.6821, 0.25], ["O", "4e", 0, 0.0747, 0.25], ["O", "8f", 0.0947, 0.2174, 0.6239], ["O", "8f", 0.1766, 0.4235, 0.903]], "relaxed_in": "r²SCAN", "starting_structure": "a calculated one from the Alexandria database"}, "values": {"sites": {"Bi": {"Vzz_1e21_V_per_m2": 38.3, "asymmetry": 0.58, "Vzz_axis": "at 90° to its shortest bond (to O)", "isotope": "209Bi", "quadrupole_coupling_size_MHz": 391, "highest_NQR_line_MHz": 63.4}, "Ti": {"Vzz_1e21_V_per_m2": -10.2, "asymmetry": 0.34, "isotope": "49Ti", "quadrupole_coupling_size_MHz": 61.0, "highest_NQR_line_MHz": 12.9}, "B": {"Vzz_1e21_V_per_m2": 0.093, "asymmetry": 0.65, "isotope": "11B", "quadrupole_coupling_size_MHz": 0.091, "highest_NQR_line_MHz": 0.049}, "O1": {"Vzz_1e21_V_per_m2": 2.61, "asymmetry": 0.28, "isotope": "17O", "quadrupole_coupling_size_MHz": 1.61, "highest_NQR_line_MHz": 0.477}, "O2": {"Vzz_1e21_V_per_m2": 5.98, "asymmetry": 0.34, "isotope": "17O", "quadrupole_coupling_size_MHz": 3.7, "highest_NQR_line_MHz": 1.09}, "O3": {"Vzz_1e21_V_per_m2": 6.4, "asymmetry": 0.53, "isotope": "17O", "quadrupole_coupling_size_MHz": 3.96, "highest_NQR_line_MHz": 1.13}}}, "ground_state": {"method": "r²SCAN", "program": "dft", "energy_above_hull_meV_per_atom": 92, "magnetic_order": "none"}, "notes_on_the_results": {"notes": ["By Löwdin's projections, Bi's p orbital along the axis of Vzz holds 0.44 electrons, and the two across it 0.51 each on average. These counts move charge from anions to cations, so they compare only between sites with like neighbours, and to about 0.03 electron. In our tests an imbalance of under 0.2 electron followed the gradient poorly.", "The remaining notes are on the crystal's structure and ground state.", "Without spin–orbit coupling, a wide gap in r²SCAN of an oxide of Bi is typically within about 10% of the measured edge of absorption."]}, "run_times": {"this_property": ["r²SCAN single point with electric field gradients (16 atoms, 245 k-points, 800 eV cutoff): 15 s on 16 vCPUs (AMD EPYC).", "r²SCAN single point (16 atoms, 245 k-points): 10 s on 16 vCPUs (AMD EPYC).", "Together these used 6.7 vCPU-minutes."]}}